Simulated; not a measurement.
{"material": "amorphous SiO₂/largely crystalline HfO₂ with an oxide layer of 50% Hg and 50% Sn", "family": "dipole layers between amorphous silica and largely crystalline hafnia", "design": {"dopant": "Hg", "codopant": "Sn", "share": 50}, "added_cations_1e14_per_cm2": {"Hg": 3.63, "Sn": 3.63}, "method": "Learned potentials made this structure. NEP89 quenched the two films, and PET-MAD relaxed them, and then, with every mass set to 25 u, melted the middle of the stack at 5000 K, held it at 3200 K for 4.5 ps, cooled it to 1400 K in 9 ps and then to 100 K, and relaxed it. r²SCAN at 500 eV (PAW, Γ point, dipole correction) then relaxed it for up to 12 steps, towards 0.12 eV/Å. Atoms tagged 0 stayed where the potentials put them, and those tagged 2 moved as one body. The undoped stacks' and crystalline oxides' values were calculated beforehand in the DFT code, with the same PAW files. A threshold shift is the vacuum step of a blank, which is the same stack with a layer of HfO₂, less this stack's.", "check_against_measurements": "This method missed its check: for six elements, differences between mean shifts were 0.32 V off, where 0.25 was allowed and predicting no change gives 0.44. That supports a large change's direction, and not its size. The other quantities are unchecked. No measured shift was compared for Hg. No measured shift was compared for Sn.", "limits": "There is no silicon channel, gate metal or fixed charge, and the layer was put at the interface by hand. The potentials have no explicit long-range electrostatics. PET-MAD's energies favour large dipoles more than r²SCAN's do, so it probably exaggerates differences between layers. The slab's free faces can set its gap. The melt's height is fixed by an assumed volume for each oxide, which the added thickness mostly repeats.", "note": "This is one small glass. Its step scatters from glass to glass by 0.6 to 1.2 V, depending on the layer, so only the mean of many is a prediction. A state's shares are as the DFT code divides it among the atoms, and another division would give other shares.", "zero_of_the_shifts": "The blank only adds HfO₂ to HfO₂, which should shift nothing, yet its vacuum step lies 0.26 ± 0.05 V from that of the stack with no layer, for an unknown cause. So the zero of these shifts is unsure by about that much, and those from the blank were mostly more negative than the measured ones.", "threshold_shift_of_all_cells_V": {"mean": -0.387, "standard_error": 0.074, "cells": 104, "mean_from_the_stack_with_no_layer": -0.126}, "left_out_of_the_mean_because": "the gap was under 0.2 eV", "r2SCAN": {"vacuum_step_hafnia_less_silica_eV": -1.687, "slab_gap_eV": 0.038, "highest_filled_state_shares": {"O": 0.96, "Si": 0.0, "Hf": 0.04, "Sn": 0.0, "Hg": 0.0}, "lowest_empty_state_shares": {"O": 0.72, "Si": 0.01, "Hf": 0.02, "Sn": 0.01, "Hg": 0.24}, "threshold_shift_V": 0.07, "largest_force_left_eV_per_angstrom": 0.084, "dopants": {"Hg": {"effective_coordination_number": 3.34, "oxygen_bond_angstrom": 2.17, "share_of_its_oxygens_on_Si": 0.45, "share_of_its_oxygens_on_Hf": 0.73}, "Sn": {"effective_coordination_number": 4.38, "oxygen_bond_angstrom": 2.021, "share_of_its_oxygens_on_Si": 0.4, "share_of_its_oxygens_on_Hf": 0.6}}, "Si_O_Si_bridges": 41, "oxygens_on_one_Si": 15, "O_O_bonds": 0}, "structure_from_the_learned_potentials": {"cell_angstrom": [10.5, 10.5, 29.0], "elements": "O O O O Si O Si O O O O O Si O O Si Si Si O Si Si O O O Si O Si O O Si O O O Si O O O O O Si Si O O Si O O O O O Si Si O O O O O O Si Si O Si O O O Si Si O O Si O O Si O O Hf Hf O O O O O O O O O Hf Hf O Hf O Hf Hf Hf Hf O O Hf O Hf O O O O O O O O Hf Hf O Hf Hf Hf O O O Hf O O O O O O Hf O Hf O O O O O O Hf Hf O O O Hf O O O O Hf Hf Sn Hg O Sn Hg O O O O O Hg Sn O O Hg O O O Sn O", "tags": "10110000110111101011100100001110110111110001000101110100000011100101001011211212112221121211122221221211121222221122222121121111121221211112221211111111111111111111", "positions_angstrom": [[4.478, 7.77, 10.538], [8.443, 6.073, 7.646], [9.847, 1.367, 17.538], [9.054, 1.93, 9.247], [9.724, 2.888, 8.128], [2.887, 0.908, 7.832], [4.263, 3.494, 6.8], [10.034, 6.24, 5.637], [1.126, 8.881, 9.68], [9.941, 2.026, 14.826], [4.219, 4.968, 6.133], [10.264, 6.561, 9.98], [3.381, 1.846, 9.138], [5.166, 5.414, 9.794], [0.774, 5.467, 12.102], [7.697, 0.242, 5.658], [9.961, 3.491, 15.503], [8.454, 5.959, 6.013], [2.214, 2.121, 10.215], [1.056, 4.522, 13.359], [6.567, 4.958, 10.52], [3.634, 6.554, 7.995], [2.22, 6.694, 5.831], [8.564, 3.846, 16.253], [1.938, 1.7, 6.746], [7.77, 4.581, 5.423], [6.352, 8.117, 5.917], [4.83, 7.526, 5.773], [7.852, 5.852, 10.042], [5.936, 0.407, 10.495], [9.396, 2.729, 11.626], [3.028, 2.708, 6.044], [8.906, 8.846, 8.875], [9.176, 5.739, 9.087], [8.655, 2.882, 6.94], [7.232, 1.153, 11.11], [6.515, 9.811, 9.489], [7.089, 3.459, 10.18], [0.0, 0.092, 10.883], [8.222, 2.345, 10.594], [7.491, 9.409, 8.301], [9.236, 10.458, 5.214], [0.541, 7.594, 7.731], [1.257, 9.53, 11.225], [6.641, 9.567, 5.185], [3.904, 3.24, 8.392], [10.012, 4.357, 8.762], [2.886, 9.841, 10.909], [6.643, 8.289, 7.5], [3.925, 6.49, 9.62], [9.094, 5.509, 19.103], [3.71, 8.596, 13.105], [7.672, 0.173, 7.292], [7.574, 1.262, 16.556], [0.144, 10.117, 7.499], [0.609, 8.67, 5.33], [5.844, 3.1, 6.629], [0.024, 8.908, 8.579], [0.727, 7.261, 6.131], [7.322, 1.73, 5.105], [1.048, 6.621, 11.006], [0.706, 3.561, 16.605], [2.464, 6.204, 10.281], [1.306, 0.767, 5.574], [0.179, 10.134, 5.868], [4.05, 8.981, 11.568], [0.671, 2.4, 7.547], [5.558, 7.51, 17.916], [3.73, 6.478, 6.397], [7.495, 7.1, 5.371], [4.759, 1.27, 9.832], [7.357, 3.101, 6.012], [4.322, 5.826, 15.868], [5.321, 0.332, 17.655], [7.444, 7.204, 23.466], [0.808, 2.644, 18.469], [5.039, 8.965, 20.277], [8.591, 1.954, 23.894], [9.335, 3.887, 18.836], [8.918, 3.706, 22.081], [0.775, 9.437, 18.36], [10.31, 5.842, 20.152], [3.341, 5.451, 23.892], [0.944, 3.702, 21.889], [0.905, 8.954, 23.847], [0.987, 7.565, 19.732], [5.91, 0.142, 19.546], [8.593, 8.952, 23.895], [7.863, 2.745, 17.894], [6.192, 3.706, 21.882], [9.197, 0.384, 15.593], [5.028, 7.612, 16.098], [9.12, 10.277, 18.935], [7.444, 3.704, 23.468], [3.347, 8.958, 23.891], [6.151, 8.956, 23.836], [4.783, 8.956, 22.361], [2.379, 4.844, 14.264], [10.035, 8.955, 22.372], [3.346, 1.955, 23.89], [0.918, 10.082, 15.469], [3.663, 3.704, 22.074], [4.826, 1.89, 20.216], [5.798, 9.295, 15.122], [1.822, 7.02, 17.984], [3.667, 7.205, 22.081], [2.25, 1.315, 18.633], [4.783, 1.956, 22.361], [7.447, 0.203, 23.468], [0.902, 1.956, 23.849], [10.034, 1.955, 22.373], [2.196, 3.703, 23.471], [5.741, 0.831, 15.757], [8.953, 9.328, 17.114], [8.916, 7.208, 22.076], [6.146, 5.455, 23.838], [2.196, 7.204, 23.472], [6.193, 7.203, 21.88], [0.946, 7.207, 21.888], [4.883, 5.562, 20.184], [3.666, 0.207, 22.074], [2.406, 8.759, 20.304], [7.687, 1.23, 19.303], [2.201, 0.204, 23.473], [7.659, 5.876, 19.721], [1.629, 0.02, 19.932], [6.407, 5.147, 12.121], [0.178, 7.282, 15.645], [1.433, 0.034, 12.734], [0.899, 5.459, 23.84], [6.07, 3.552, 18.191], [8.589, 5.457, 23.891], [4.78, 5.454, 22.363], [4.525, 3.744, 19.421], [6.15, 1.957, 23.835], [2.66, 3.88, 18.68], [10.469, 1.395, 19.985], [8.82, 7.541, 16.154], [10.241, 4.573, 14.319], [8.919, 0.204, 22.082], [0.945, 0.203, 21.892], [6.194, 0.204, 21.882], [6.238, 7.306, 19.743], [10.03, 5.458, 22.367], [0.709, 1.792, 11.554], [2.417, 5.187, 16.702], [3.845, 0.884, 14.719], [2.59, 9.917, 14.249], [6.82, 7.08, 12.548], [9.257, 6.484, 17.82], [10.106, 9.022, 20.304], [7.442, 9.137, 19.423], [8.792, 9.018, 14.611], [6.996, 6.758, 15.449], [6.381, 4.669, 15.369], [1.353, 8.496, 16.668], [5.36, 10.007, 11.745], [5.5, 2.803, 15.312], [3.394, 3.016, 14.494], [7.378, 0.672, 14.212], [1.44, 3.01, 12.868], [1.077, 8.006, 11.897], [7.105, 9.371, 13.571], [3.18, 8.643, 15.835]]}, "structure_after_r2SCAN": {"cell_angstrom": [10.5, 10.5, 29.0], "elements": "O O O O Si O Si O O O O O Si O O Si Si Si O Si Si O O O Si O Si O O Si O O O Si O O O O O Si Si O O Si O O O O O Si Si O O O O O O Si Si O Si O O O Si Si O O Si O O Si O O Hf Hf O O O O O O O O O Hf Hf O Hf O Hf Hf Hf Hf O O Hf O Hf O O O O O O O O Hf Hf O Hf Hf Hf O O O Hf O O O O O O Hf O Hf O O O O O O Hf Hf O O O Hf O O O O Hf Hf Sn Hg O Sn Hg O O O O O Hg Sn O O Hg O O O Sn O", "tags": "10110000110111101011100100001110110111110001000101110100000011100101001011211212112221121211122221221211121222221122222121121111121221211112221211111111111111111111", "positions_angstrom": [[4.523, 7.768, 10.486], [8.443, 6.073, 7.646], [9.776, 1.248, 17.486], [9.091, 1.915, 9.257], [9.724, 2.888, 8.128], [2.887, 0.908, 7.832], [4.263, 3.494, 6.8], [10.034, 6.24, 5.637], [1.122, 8.845, 9.688], [9.83, 1.961, 14.746], [4.219, 4.968, 6.133], [10.263, 6.532, 10.026], [3.394, 1.848, 9.126], [5.153, 5.385, 9.789], [0.844, 5.534, 12.185], [7.697, 0.242, 5.658], [9.831, 3.423, 15.411], [8.454, 5.959, 6.013], [2.241, 2.152, 10.223], [1.029, 4.549, 13.408], [6.559, 4.905, 10.483], [3.634, 6.554, 7.995], [2.22, 6.694, 5.831], [8.364, 3.781, 16.121], [1.938, 1.7, 6.746], [7.77, 4.581, 5.423], [6.352, 8.117, 5.917], [4.83, 7.526, 5.773], [7.844, 5.823, 10.046], [5.958, 0.426, 10.494], [9.42, 2.733, 11.63], [3.028, 2.708, 6.044], [8.905, 8.842, 8.891], [9.175, 5.736, 9.088], [8.655, 2.882, 6.94], [7.252, 1.162, 11.131], [6.531, 9.826, 9.498], [7.107, 3.425, 10.114], [0.072, 0.13, 10.834], [8.244, 2.341, 10.584], [7.491, 9.409, 8.301], [9.236, 10.458, 5.214], [0.541, 7.594, 7.731], [1.293, 9.546, 11.192], [6.641, 9.567, 5.185], [3.904, 3.24, 8.392], [10.012, 4.357, 8.762], [2.92, 9.833, 10.881], [6.643, 8.289, 7.5], [3.932, 6.479, 9.604], [9.081, 5.447, 19.02], [3.745, 8.544, 13.046], [7.672, 0.173, 7.292], [7.522, 1.229, 16.511], [0.144, 10.117, 7.499], [0.609, 8.67, 5.33], [5.844, 3.1, 6.629], [0.024, 8.908, 8.579], [0.727, 7.261, 6.131], [7.322, 1.73, 5.105], [1.061, 6.654, 11.02], [0.487, 3.494, 16.574], [2.48, 6.229, 10.313], [1.306, 0.767, 5.574], [0.179, 10.134, 5.868], [4.092, 8.964, 11.513], [0.671, 2.4, 7.547], [5.436, 7.348, 17.831], [3.73, 6.478, 6.397], [7.495, 7.1, 5.371], [4.76, 1.271, 9.847], [7.357, 3.101, 6.012], [4.612, 5.543, 15.585], [5.304, 0.218, 17.622], [7.423, 7.111, 23.409], [0.708, 2.514, 18.39], [4.993, 8.859, 20.206], [8.571, 1.862, 23.837], [9.269, 3.816, 18.742], [8.897, 3.613, 22.024], [0.748, 9.292, 18.298], [10.28, 5.734, 20.092], [3.321, 5.358, 23.835], [0.923, 3.609, 21.831], [0.884, 8.861, 23.79], [0.984, 7.449, 19.675], [5.863, 0.037, 19.536], [8.572, 8.86, 23.837], [7.803, 2.608, 17.95], [6.172, 3.614, 21.824], [9.127, 0.309, 15.549], [5.066, 7.479, 15.996], [9.067, 10.12, 18.899], [7.423, 3.612, 23.411], [3.327, 8.865, 23.834], [6.13, 8.863, 23.778], [4.763, 8.864, 22.304], [2.319, 4.766, 14.423], [10.014, 8.862, 22.315], [3.326, 1.862, 23.833], [0.989, 9.98, 15.443], [3.642, 3.612, 22.016], [4.781, 1.79, 20.147], [5.839, 9.165, 15.148], [1.892, 6.902, 17.927], [3.647, 7.112, 22.024], [2.172, 1.227, 18.573], [4.762, 1.864, 22.304], [7.426, 0.11, 23.41], [0.882, 1.863, 23.792], [10.014, 1.863, 22.316], [2.176, 3.61, 23.414], [5.721, 0.703, 15.75], [8.908, 9.238, 17.054], [8.895, 7.115, 22.019], [6.126, 5.362, 23.781], [2.176, 7.112, 23.415], [6.173, 7.11, 21.822], [0.925, 7.114, 21.83], [4.856, 5.464, 20.117], [3.646, 0.114, 22.017], [2.375, 8.665, 20.248], [7.646, 1.111, 19.278], [2.181, 0.111, 23.416], [7.629, 5.831, 19.574], [1.575, -0.088, 19.884], [6.389, 5.018, 12.095], [0.242, 7.193, 15.572], [1.484, 0.066, 12.709], [0.878, 5.366, 23.782], [6.034, 3.468, 18.144], [8.568, 5.364, 23.834], [4.76, 5.361, 22.306], [4.477, 3.645, 19.37], [6.13, 1.864, 23.778], [2.672, 3.817, 18.494], [10.408, 1.305, 19.921], [8.892, 7.476, 16.072], [10.151, 4.539, 14.277], [8.899, 0.112, 22.024], [0.925, 0.111, 21.835], [6.174, 0.111, 21.824], [6.152, 7.187, 19.687], [10.01, 5.365, 22.31], [0.736, 1.828, 11.523], [2.347, 5.11, 16.63], [3.849, 0.771, 14.707], [2.584, 9.787, 14.175], [6.783, 6.964, 12.491], [9.328, 6.412, 17.744], [10.104, 8.923, 20.243], [7.394, 9.02, 19.354], [8.783, 8.95, 14.556], [7.069, 6.602, 15.486], [6.431, 4.553, 15.536], [1.404, 8.391, 16.628], [5.384, 10.005, 11.743], [5.388, 2.768, 15.3], [3.316, 2.829, 14.386], [7.319, 0.583, 14.207], [1.464, 3.049, 12.89], [1.084, 8.047, 11.916], [7.078, 9.29, 13.49], [3.2, 8.402, 15.708]]}, "run_times": ["melt and quench of 2 cells with the learned potential PET-MAD, 64 runs (164 atoms): 2,399 to 5,592 s each on 4 vCPUs (AMD EPYC, Intel Xeon).", "r²SCAN relaxation, 123 runs (164 atoms): 128 to 1,615 s each on 16 vCPUs (AMD EPYC, Intel Xeon).", "HSE06 single point, 4 runs (164 atoms): 412 to 1,012 s each on 16 vCPUs (AMD EPYC, Intel Xeon)."]}